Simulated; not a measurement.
{"material": "amorphous SiO₂/largely crystalline HfO₂ with an oxide layer of 75% Sr and 25% Al", "family": "dipole layers between amorphous silica and largely crystalline hafnia", "design": {"dopant": "Al", "codopant": "Sr", "share": 75}, "added_cations_1e14_per_cm2": {"Al": 1.81, "Sr": 5.44}, "method": "Learned potentials made this structure. NEP89 quenched the two films, and PET-MAD relaxed them, and then, with every mass set to 25 u, melted the middle of the stack at 5000 K, held it at 3200 K for 4.5 ps, cooled it to 1400 K in 9 ps and then to 100 K, and relaxed it. r²SCAN at 500 eV (PAW, Γ point, dipole correction) then relaxed it for up to 12 steps, towards 0.12 eV/Å. Atoms tagged 0 stayed where the potentials put them, and those tagged 2 moved as one body. The undoped stacks' and crystalline oxides' values were calculated beforehand in the DFT code, with the same PAW files. A threshold shift is the vacuum step of a blank, which is the same stack with a layer of HfO₂, less this stack's.", "check_against_measurements": "This method missed its check: for six elements, differences between mean shifts were 0.32 V off, where 0.25 was allowed and predicting no change gives 0.44. That supports a large change's direction, and not its size. The other quantities are unchecked. Measured with Al alone, in other stacks: +40 mV for each 10¹⁴/cm² (Suarez-Segovia et al., IEEE Electron Device Letters), and +0.12 V for 0.56 nm of its oxide (Zheng et al., IEEE Transactions on Electron Devices, 2022). Measured with Sr alone, in other stacks: the most negative of five caps of unknown dose (Kirsch et al., Applied Physics Letters, 2008), whose shifts were 0.25 to 0.6 V in size (Sivasubramani et al., VLSI Symposium 2007).", "limits": "There is no silicon channel, gate metal or fixed charge, and the layer was put at the interface by hand. The potentials have no explicit long-range electrostatics. PET-MAD's energies favour large dipoles more than r²SCAN's do, so it probably exaggerates differences between layers. The slab's free faces can set its gap. The melt's height is fixed by an assumed volume for each oxide, which the added thickness mostly repeats.", "note": "This is one small glass. Its step scatters from glass to glass by 0.6 to 1.2 V, depending on the layer, so only the mean of many is a prediction. A state's shares are as the DFT code divides it among the atoms, and another division would give other shares.", "zero_of_the_shifts": "The blank only adds HfO₂ to HfO₂, which should shift nothing, yet its vacuum step lies 0.26 ± 0.05 V from that of the stack with no layer, for an unknown cause. So the zero of these shifts is unsure by about that much, and those from the blank were mostly more negative than the measured ones.", "threshold_shift_of_all_cells_V": {"mean": -0.864, "standard_error": 0.083, "cells": 128, "mean_from_the_stack_with_no_layer": -0.599}, "r2SCAN": {"vacuum_step_hafnia_less_silica_eV": -0.644, "slab_gap_eV": 4.17, "highest_filled_state_shares": {"O": 0.94, "Si": 0.0, "Hf": 0.06, "Sr": 0.0, "Al": 0.0}, "lowest_empty_state_shares": {"O": 0.46, "Si": 0.0, "Hf": 0.53, "Sr": 0.0, "Al": 0.0}, "threshold_shift_V": -0.818, "largest_force_left_eV_per_angstrom": 0.062, "dopants": {"Al": {"effective_coordination_number": 3.98, "oxygen_bond_angstrom": 1.749, "share_of_its_oxygens_on_Si": 0.25, "share_of_its_oxygens_on_Hf": 0.75}, "Sr": {"effective_coordination_number": 5.68, "oxygen_bond_angstrom": 2.575, "share_of_its_oxygens_on_Si": 0.52, "share_of_its_oxygens_on_Hf": 0.68}}, "Si_O_Si_bridges": 41, "oxygens_on_one_Si": 14, "O_O_bonds": 0}, "structure_from_the_learned_potentials": {"cell_angstrom": [10.5, 10.5, 29.0], "elements": "O Si O O O O O O O O O O O Si Si Si O O Si Si O O O O Si Si O Si Si O Si O Si O O O O Si O Si Si O O O Si O O O O O Si O O O O O O O Si O Si O Si O O Si Si Si Si O O O Hf O O Hf Hf O O O O O O O O O O O O Hf O O O Hf O Hf O O O O O O Hf O Hf O O Hf Hf Hf O O Hf O O O Hf Hf O O O O Hf O Hf Hf O Hf O Hf O Hf O O Hf Hf O O O Hf O O O Hf O O Sr Sr O O O O Al Al O Sr Sr Sr Sr O O", "tags": "01100111000100001100110111110001100100111000001010010110000111100011001111121122222111212221111211212221112211212222112211212122112221122211121211111111111111111", "positions_angstrom": [[9.02, 7.674, 6.12], [1.766, 8.169, 15.823], [3.25, 7.453, 10.858], [6.569, 7.898, 8.73], [5.704, 0.952, 7.772], [4.314, 3.612, 16.973], [7.118, 4.22, 14.864], [2.367, 1.68, 9.926], [7.184, 9.766, 6.182], [5.627, 4.313, 5.554], [6.888, 3.154, 7.439], [9.683, 3.504, 12.729], [9.786, 10.264, 6.08], [10.114, 6.482, 6.458], [3.222, 9.884, 6.4], [6.782, 3.162, 5.811], [10.382, 8.76, 12.4], [4.695, 6.517, 12.872], [4.653, 4.762, 6.82], [9.652, 3.538, 6.095], [5.603, 6.221, 10.433], [0.685, 7.359, 10.283], [3.261, 10.345, 7.952], [3.757, 2.897, 11.704], [6.487, 2.921, 14.113], [2.103, 7.852, 9.782], [2.04, 9.512, 9.942], [10.037, 7.59, 11.376], [9.175, 4.836, 8.717], [6.327, 1.685, 5.32], [5.993, 0.391, 6.248], [7.207, 10.005, 10.269], [4.236, 2.196, 16.117], [0.166, 2.249, 5.953], [3.303, 5.57, 6.395], [10.015, 6.039, 12.063], [5.41, 5.811, 7.786], [2.508, 6.942, 6.812], [5.212, 0.724, 11.55], [5.25, 2.343, 11.394], [7.805, 8.744, 9.448], [2.224, 7.022, 8.405], [3.272, 8.268, 6.32], [9.987, 6.098, 8.05], [8.67, 9.215, 6.611], [1.891, 0.118, 5.779], [8.624, 7.818, 10.544], [4.352, 3.371, 7.656], [7.263, 10.184, 12.932], [10.084, 5.055, 5.648], [0.534, 0.724, 6.482], [9.743, 4.306, 10.108], [1.067, 7.062, 6.101], [5.042, 2.438, 14.682], [5.714, 2.677, 9.855], [8.748, 9.251, 8.232], [8.274, 3.358, 5.239], [9.363, 3.619, 7.678], [5.638, 2.512, 8.245], [1.537, 1.463, 12.444], [6.333, 10.014, 11.675], [7.69, 1.874, 14.521], [10.319, 4.422, 11.608], [4.597, 10.316, 5.68], [0.81, 0.624, 8.112], [6.348, 6.304, 8.986], [2.211, 2.467, 11.383], [4.767, 7.19, 11.436], [2.168, 0.381, 9.002], [7.698, 5.417, 8.981], [5.389, 8.674, 11.616], [1.413, 3.926, 11.449], [10.35, 5.776, 17.009], [2.508, 7.603, 17.224], [9.432, 3.843, 17.879], [1.935, 0.736, 23.328], [2.103, 7.71, 19.245], [0.031, 3.59, 20.164], [3.684, 7.135, 23.76], [3.684, 9.942, 23.701], [7.183, 9.944, 23.708], [7.186, 1.885, 23.759], [3.685, 4.692, 23.706], [7.789, 2.0, 17.34], [7.201, 0.668, 19.536], [1.669, 2.229, 18.338], [8.925, 4.739, 21.752], [7.55, 7.89, 15.384], [8.933, 7.46, 21.945], [8.934, 0.738, 23.331], [5.433, 9.987, 21.747], [0.063, 0.951, 20.147], [3.054, 5.303, 15.054], [5.714, 9.889, 19.433], [3.112, 5.868, 19.22], [1.935, 5.986, 23.333], [8.479, 6.286, 17.729], [5.458, 5.909, 18.143], [8.924, 9.987, 21.747], [9.81, 4.76, 15.387], [7.182, 4.694, 23.714], [5.434, 4.738, 21.752], [5.436, 0.737, 23.332], [5.017, 1.086, 16.95], [5.499, 6.531, 20.032], [3.868, 8.277, 20.056], [3.684, 1.883, 23.758], [0.185, 3.323, 22.233], [1.112, 0.918, 16.81], [1.721, 4.25, 19.248], [1.932, 4.734, 21.75], [7.255, 5.87, 20.174], [3.686, 8.572, 22.23], [1.935, 2.208, 21.941], [5.435, 7.46, 21.947], [1.932, 9.983, 21.746], [3.691, 5.519, 17.001], [8.713, 3.095, 15.979], [0.182, 9.942, 23.698], [0.185, 7.135, 23.758], [4.131, 0.621, 19.678], [0.332, 8.458, 20.038], [0.185, 8.572, 22.229], [9.824, 0.242, 17.824], [7.185, 3.328, 22.236], [8.817, 1.813, 19.125], [7.186, 7.136, 23.761], [3.685, 3.323, 22.232], [1.792, 10.019, 18.61], [8.912, 5.0, 19.604], [0.186, 1.883, 23.758], [8.933, 5.989, 23.336], [5.437, 2.21, 21.947], [1.691, 4.752, 17.243], [6.722, 7.208, 16.961], [5.436, 5.988, 23.337], [8.935, 2.211, 21.945], [0.183, 4.693, 23.704], [6.672, 8.281, 20.124], [2.274, 1.176, 19.948], [3.292, 3.151, 20.109], [1.934, 7.457, 21.943], [6.088, 8.939, 17.664], [7.184, 8.577, 22.233], [10.341, 1.93, 15.584], [0.402, 7.297, 15.827], [5.515, 2.656, 18.916], [6.895, 10.401, 15.821], [1.434, 9.747, 15.741], [2.758, 7.963, 14.52], [2.68, 1.859, 15.751], [7.679, 3.321, 19.955], [0.088, 9.976, 19.222], [3.957, 6.639, 14.418], [5.011, 6.722, 15.828], [8.33, 6.16, 13.965], [1.432, 3.612, 14.474], [9.363, 0.997, 12.944], [2.192, 9.597, 12.72], [6.293, 2.998, 12.472], [0.396, 5.992, 19.099]]}, "structure_after_r2SCAN": {"cell_angstrom": [10.5, 10.5, 29.0], "elements": "O Si O O O O O O O O O O O Si Si Si O O Si Si O O O O Si Si O Si Si O Si O Si O O O O Si O Si Si O O O Si O O O O O Si O O O O O O O Si O Si O Si O O Si Si Si Si O O O Hf O O Hf Hf O O O O O O O O O O O O Hf O O O Hf O Hf O O O O O O Hf O Hf O O Hf Hf Hf O O Hf O O O Hf Hf O O O O Hf O Hf Hf O Hf O Hf O Hf O O Hf Hf O O O Hf O O O Hf O O Sr Sr O O O O Al Al O Sr Sr Sr Sr O O", "tags": "01100111000100001100110111110001100100111000001010010110000111100011001111121122222111212221111211212221112211212222112211212122112221122211121211111111111111111", "positions_angstrom": [[9.02, 7.674, 6.12], [1.455, 7.577, 15.579], [3.202, 7.354, 10.843], [6.569, 7.898, 8.73], [5.704, 0.952, 7.772], [3.922, 2.972, 16.736], [6.788, 3.802, 14.994], [2.347, 1.695, 9.891], [7.184, 9.766, 6.182], [5.627, 4.313, 5.554], [6.888, 3.154, 7.439], [9.559, 3.41, 12.595], [9.786, 10.264, 6.08], [10.114, 6.482, 6.458], [3.222, 9.884, 6.4], [6.782, 3.162, 5.811], [10.323, 8.76, 12.379], [4.679, 6.332, 12.796], [4.653, 4.762, 6.82], [9.652, 3.538, 6.095], [5.59, 6.154, 10.403], [0.659, 7.336, 10.3], [3.261, 10.345, 7.952], [3.72, 2.812, 11.682], [6.22, 2.586, 14.072], [2.073, 7.84, 9.797], [2.026, 9.499, 9.919], [10.007, 7.547, 11.395], [9.175, 4.836, 8.717], [6.327, 1.685, 5.32], [5.993, 0.391, 6.248], [7.225, 9.965, 10.292], [3.949, 1.597, 15.815], [0.166, 2.249, 5.953], [3.303, 5.57, 6.395], [9.966, 5.982, 12.053], [5.41, 5.811, 7.786], [2.508, 6.942, 6.812], [5.231, 0.645, 11.532], [5.204, 2.261, 11.364], [7.816, 8.716, 9.448], [2.224, 7.022, 8.405], [3.272, 8.268, 6.32], [9.987, 6.098, 8.05], [8.67, 9.215, 6.611], [1.891, 0.118, 5.779], [8.614, 7.763, 10.52], [4.352, 3.371, 7.656], [7.187, 9.874, 12.933], [10.084, 5.055, 5.648], [0.534, 0.724, 6.482], [9.774, 4.286, 10.07], [1.067, 7.062, 6.101], [4.737, 2.021, 14.409], [5.696, 2.641, 9.851], [8.748, 9.251, 8.232], [8.274, 3.358, 5.239], [9.363, 3.619, 7.678], [5.638, 2.512, 8.245], [1.463, 1.409, 12.391], [6.28, 9.875, 11.653], [7.425, 1.524, 14.366], [10.298, 4.378, 11.582], [4.597, 10.316, 5.68], [0.81, 0.624, 8.112], [6.348, 6.304, 8.986], [2.171, 2.423, 11.368], [4.708, 7.084, 11.401], [2.168, 0.381, 9.002], [7.698, 5.417, 8.981], [5.322, 8.57, 11.536], [1.386, 3.883, 11.472], [10.066, 5.28, 16.813], [2.138, 6.963, 16.991], [9.164, 3.416, 17.644], [1.593, 0.033, 23.045], [1.753, 7.022, 19.02], [-0.29, 2.897, 19.88], [3.342, 6.432, 23.477], [3.342, 9.239, 23.418], [6.841, 9.241, 23.425], [6.844, 1.182, 23.476], [3.342, 3.99, 23.423], [7.586, 1.424, 17.208], [6.854, -0.012, 19.344], [1.328, 1.579, 18.058], [8.582, 4.036, 21.469], [7.351, 7.269, 15.199], [8.591, 6.758, 21.661], [8.592, 0.036, 23.048], [5.091, 9.284, 21.464], [-0.252, 0.236, 19.894], [2.885, 4.794, 14.778], [5.368, 9.198, 19.169], [2.87, 5.189, 18.958], [1.593, 5.284, 23.05], [8.252, 5.819, 17.625], [5.224, 5.236, 17.861], [8.581, 9.285, 21.463], [9.522, 4.252, 15.214], [6.84, 3.992, 23.431], [5.091, 4.036, 21.468], [5.094, 0.035, 23.049], [4.834, 0.518, 16.575], [5.127, 5.81, 19.763], [3.537, 7.603, 19.788], [3.342, 1.18, 23.475], [-0.157, 2.621, 21.949], [0.755, 0.319, 16.563], [1.409, 3.587, 18.96], [1.59, 4.032, 21.467], [6.887, 5.169, 19.952], [3.344, 7.87, 21.946], [1.593, 1.506, 21.658], [5.092, 6.757, 21.664], [1.59, 9.281, 21.462], [3.438, 4.929, 16.753], [8.449, 2.614, 15.881], [-0.16, 9.24, 23.415], [-0.157, 6.432, 23.475], [3.792, -0.053, 19.348], [-0.024, 7.796, 19.766], [-0.157, 7.869, 21.945], [9.495, -0.416, 17.543], [6.842, 2.626, 21.952], [8.476, 1.096, 19.028], [6.844, 6.434, 23.478], [3.343, 2.621, 21.949], [1.457, 9.356, 18.34], [8.581, 4.401, 19.378], [-0.156, 1.181, 23.474], [8.591, 5.286, 23.052], [5.095, 1.508, 21.663], [1.388, 4.169, 16.959], [6.472, 6.647, 16.762], [5.093, 5.285, 23.053], [8.592, 1.509, 21.661], [-0.159, 3.99, 23.42], [6.305, 7.571, 19.821], [1.945, 0.496, 19.675], [2.955, 2.459, 19.829], [1.592, 6.755, 21.66], [5.846, 8.41, 17.37], [6.842, 7.875, 21.949], [10.041, 1.387, 15.346], [0.084, 6.739, 15.514], [5.209, 1.986, 18.624], [6.883, 9.856, 15.637], [1.127, 9.164, 15.496], [2.504, 7.457, 14.324], [2.418, 1.149, 15.427], [7.358, 2.667, 19.699], [-0.237, 9.292, 18.921], [3.75, 6.197, 14.234], [4.722, 6.253, 15.685], [8.046, 5.567, 13.717], [1.176, 3.182, 14.398], [9.204, 0.776, 12.776], [2.047, 9.595, 13.077], [6.212, 2.941, 12.456], [0.192, 5.374, 18.908]]}, "run_times": ["melt and quench of 2 cells with the learned potential PET-MAD, 64 runs (161 atoms): 2,512 to 5,317 s each on 4 vCPUs (AMD EPYC, Intel Xeon).", "r²SCAN relaxation, 128 runs (161 atoms): 124 to 1,238 s each on 16 vCPUs (AMD EPYC, Intel Xeon).", "HSE06 single point, 4 runs (161 atoms): 548 to 778 s each on 16 vCPUs (AMD EPYC, Intel Xeon)."]}